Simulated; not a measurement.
{"formula": "Ca2ZnN2", "space_group": "I4/mmm", "property": "relaxed structure and formation energy", "method": {"name": "r²SCAN", "program": "dft", "known_error": "On compounds other than oxides and halides in our tests, it missed measured formation enthalpies by 0.06 eV per atom and volumes by 1.6% on average. Its competing phases and elements may have used one too. Put on one zero, their energies agreed within 0.13 meV per atom in nine of ten, but about one magnetic run in fifty ended in another state."}, "notes": ["A learned potential took the relaxation's first steps, and DFT finished it. No distortion of lower symmetry was looked for, except any that an order of spins or orbitals brings, so the crystal may be unstable against one.", "The hull is built from a list of measured and predicted phases of these elements, in the same method. Most of those were relaxed by a learned potential and then loosely by DFT, which in a few left the potential's cell as it was.", "The formation energy is relative to fcc Ca, hcp Zn and N₂ molecules.", "Our list of phases has no other structure of this formula, so none was compared."], "structure": {"cell": {"a": 3.571, "c": 12.503}, "sites": [["Ca", "4e", 0, 0, 0.3369], ["Zn", "2a", 0, 0, 0], ["N", "4e", 0, 0, 0.1456]], "relaxed_in": "r²SCAN", "before_relaxation": {"source": "a measured one from the Crystallography Open Database", "space_group": "I4/mmm", "cell": {"a": 3.583, "c": 12.658}, "sites": [["Ca", "4e", 0, 0, 0.336], ["Zn", "2a", 0, 0, 0], ["N", "4e", 0, 0, 0.1455]]}}, "values": {"formation_energy_eV_per_atom": -0.869, "energy_above_hull_meV_per_atom": 0, "cohesive_energy_eV_per_atom": 3.91, "band_gap_eV": 1.01, "gap_is_direct": false, "least_direct_gap_eV": 1.36, "density_g_per_cm3": 3.61, "volume_Å3_per_atom": 15.95, "magnetic_order": "none", "dimensions_of_bonding": 3, "is_polar": false, "nearest_neighbours_Å": {"Zn–N": 1.82, "Ca–N": 2.39}, "neighbours": {"Ca": "5 N (1 at 2.39 and 4 at 2.53 Å) [CaN₅ square pyramid]", "Zn": "2 N at 1.82 Å (180° apart)", "N": "1 Zn at 1.82 Å and 5 Ca (1 at 2.39 and 4 at 2.53 Å)"}, "shortest_distances_of_other_pairs_Å": {"Ca–Zn": 3.25, "Ca–Ca": 3.33, "Zn–Zn": 3.57}, "lowest_mixture_of_other_formulas": [{"formula": "Ca3N2", "space_group": "Ia-3", "share_of_atoms": 0.5, "formation_energy_eV_per_atom": -0.953, "structure_is_from": "the Materials Project"}, {"formula": "CaZn2N2", "space_group": "P-3m1", "share_of_atoms": 0.5, "formation_energy_eV_per_atom": -0.546, "structure_is_from": "the Materials Project"}], "energy_above_that_mixture_meV_per_atom": -120}, "measured": ["Measured at an unlisted temperature: a = 3.583 Å and c = 12.658 Å (Chern and DiSalvo, Journal of Solid State Chemistry, 1990; COD 1005002). The relaxed volume is 1.9% smaller. In the measured cell, the relaxed fractional coordinates put every atom within 0.02 Å of its measured place.", "The measured enthalpy of formation is −0.785 ± 0.018 eV per atom, by oxide melt drop solution calorimetry, taken here to be of the form with space group I4/mmm (McHale et al., Chemistry of Materials, 1997).", "The measured optical gap is about 1.6 eV, an indirect gap, at 300 K, by diffuse reflectance, on a polycrystal, taken here to be of the form with space group I4/mmm (Hinuma et al., Nature Communications, 2016).", "A measured enthalpy of formation is usually for about 298 K, and from the elements in their standard states. It includes zero-point motion and the heat that the compound and its elements take up from 0 K, which a calculated formation energy leaves out.", "Measured: band gap 1.6 eV (crystalline Ca2ZnN2, powder).", "Measured: formation enthalpy -379 kJ/mol (298 K, calorimetry).", "Measured: smallest direct gap 1.9 eV (crystalline Ca2ZnN2, powder).", "Measured: volume 16.26 Å³/atom (diffraction)."], "notes_on_the_results": {"notes": ["Through its 5 N, Ca shares edges with 8 Ca, and corners with 4 Ca (Ca–N–Ca 170°). That count leaves out Zn.", "The relaxed crystal is itself among the listed phases, one from the Materials Project, and the Materials Project or the COD lists a sample in its space group.", "No moments survive from a start with parallel spins.", "The band gap is indirect, from the zone-boundary point k = (0, 0, 1) to a point near k = (0.51, 0, 0.01). The least direct gap lies at Γ. Here k is in the reciprocal axes of the conventional cell.", "At its size, the gap in r²SCAN is typically 20 to 40% too narrow, by our tests, and can be under half the real one."]}, "run_times": {"relaxation_and_ground_state": ["r²SCAN single point, 2 runs (5 atoms): 5 s (147 k-points, spin-polarised) and 10 s (512 k-points) on 4 vCPUs.", "r²SCAN relaxation (5 atoms, 147 k-points, 4 steps): 16 s on 4 vCPUs (AMD EPYC 7R43).", "r²SCAN single point with band energies, 3 runs (5 atoms, 147 k-points): from 3 s (bands at 5 k-points) to 6 s (bands at 87 k-points) on 4 vCPUs, summing to 13 s.", "Together these used 2.9 vCPU-minutes."]}}